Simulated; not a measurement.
{"formula": "Ba3AsP2", "space_group": "P-62m", "property": "band gap under pressure", "method": {"name": "r²SCAN+rVV10, from cells of slightly less and more volume with the shape and atoms relaxed, at 0 K", "program": "dft", "known_error": "In our tests of r²SCAN on nine mostly stiff crystals without moments, the gap's dE/d ln V was on average 1.0 eV from the measured one and its dE/dP 7 meV per GPa, though a soft crystal's error per GPa can be many times that."}, "caution": "Some of these results are doubtful; see the notes after them.", "values": {"gap_slope_with_pressure_meV_per_GPa": -15.3, "gap_slope_with_log_volume_eV": 0.61, "least_direct_gap_slope_with_log_volume_eV": 0.63, "hydrostatic_bulk_modulus_GPa": 39.8}, "structure": {"cell": {"a": 8.575, "c": 6.416}, "sites": [["Ba", "3f", 0.3094, 0, 0], ["Ba", "3g", 0.6349, 0, 0.5], ["As", "2e", 0, 0, 0.3091], ["P", "4h", "1/3", "2/3", 0.1799]], "relaxed_in": "r²SCAN+rVV10", "starting_structure": "a calculated one from the Open Quantum Materials Database"}, "ground_state": {"method": "r²SCAN+rVV10", "program": "dft", "energy_above_hull_meV_per_atom": 24, "band_gap_eV": 0.81, "magnetic_order": "none"}, "notes_on_the_results": {"notes": ["With 2% less and more volume (steps of 0.02 in ln V), and the shape and atoms relaxed, the pressure changes by +0.83 and −0.76 GPa, which is a bulk modulus of 39.8 GPa. Each 1% of volume changes a by 0.32% and c by 0.37%.", "The r²SCAN+rVV10 gap changes by −14 meV when squeezed and by +10 meV when stretched, so dE/d ln V is 0.61 eV and dE/dP is −15.3 meV per GPa.", "The gap stays direct, so the least direct gap has nearly the same slope.", "A slope of under 1 eV in the volume is within the method's error, so even its sign is unsure.", "The remaining notes are on the crystal's structure and ground state.", "At its size, the gap in r²SCAN+rVV10 is typically 20 to 40% too narrow, by our tests, and can be under half the real one."]}, "run_times": {"this_property": ["r²SCAN+rVV10 relaxation in a fixed cell, 5 runs (12 atoms, 150 k-points): from 11 s (2 steps) to 19 s (5 steps) on 16 vCPUs (AMD EPYC), summing to 72 s.", "r²SCAN+rVV10 single point with band energies, 3 runs (12 atoms, 80 k-points, bands at 28 k-points): 5 to 10 s each on 16 vCPUs (AMD EPYC), summing to 24 s.", "Together these used 26 vCPU-minutes."]}}